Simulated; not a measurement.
{"formula": "Na2In2SiS6", "space_group": "Cc", "property": "the band gap in LAK, TASK, mTASK or HLE17, semilocal stand-ins for a hybrid", "method": {"name": "a meta-GGA made for gaps, starting from the crystal as relaxed in r²SCAN", "program": "VASP 6.6.1", "settings": {"functional": "TASK"}, "run_in": "TASK", "in_general": "Each meta-GGA is self-consistent on the ground state's structure and magnetic order, without spin–orbit coupling. Against measured gaps, our mean signed errors for s–p semiconductors and for insulators over 4.5 eV were: TASK +0.1 and −0.5 eV, mTASK +0.4 and +0.5, LAK −0.2 and −2.4, HLE17 −0.3 and −1.7, and r²SCAN −0.6 and −2.5. All were low for oxides with empty d shells, and TASK averaged −0.7 in oxides and fluorides. VASP gives the levels, and our own scripts find the band edges. Any check in GPAW calls Libxc through a wrapper of our own for LAK and HLE17, and makes some of its PAW files afresh."}, "structure": {"cell": {"a": 12.023, "b": 7.901, "c": 12.318, "beta": 108.26}, "sites": [["Na", "4a", 0, 0.0718, 0], ["Na", "4a", 0.2199, 0.2915, 0.6811], ["In", "4a", 0.0433, 0.4116, 0.3175], ["In", "4a", 0.3606, 0.0524, 0.0157], ["Si", "4a", 0.2978, 0.2176, 0.2592], ["S", "4a", 0.0235, 0.279, 0.4901], ["S", "4a", 0.2235, 0.0071, 0.3188], ["S", "4a", 0.2243, 0.2354, 0.079], ["S", "4a", 0.256, 0.4432, 0.3359], ["S", "4a", 0.421, 0.2045, 0.6333], ["S", "4a", 0.4841, 0.2181, 0.3083]], "relaxed_in": "r²SCAN", "starting_structure": "a measured one from the Crystallography Open Database"}, "values": {"band_gap_in_TASK_in_eV": 3.9, "excess_of_the_least_direct_gap_over_the_band_gap_in_TASK_in_eV": 0}, "notes_on_the_results": {"notes": ["Band gap in TASK, by VASP, on the structure that r²SCAN gave: 3.90 eV, direct, at Γ.", "Band gap in r²SCAN itself, by our DFT code in the ground state: 2.85 eV, direct, at Γ."]}, "run_times": {"this_calculation": ["VASP, TASK ground state and band-edge search (22 atoms, 24 k-points): 28 min on 16 vCPUs (AMD EPYC)."]}}